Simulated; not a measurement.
{"formula": "WFe5Al2", "space_group": "I4/mmm", "property": "magnetocrystalline anisotropy and orbital moments", "method": {"name": "r²SCAN with spin–orbit coupling, in the projected form, by second variation, summed by tetrahedra, without the spins' canting", "program": "dft", "known_error": "On 20 ferromagnetic metals in our tests, given their measured structures and orders, it had the measured easy direction for 16 and the anisotropy constant within a factor of two for 10, but another order can reverse its sign. r²SCAN has no unique form for spins that can tilt. On 60 random magnets with small cells, in the DFT code but with smearing, older PAW data and coarser k-meshes, the spin–orbit part in its multicollinear form, which we trust less, differed from the projected form's by a median of 21%, and had the other sign for 6."}, "notes": ["These values belong to the calculated collinear order, which may well not be the real one, and another order would have others.", "With so heavy an element, second variation can be a third off a self-consistent result.", "The anisotropy is for 0 K, and includes the dipolar energy. We haven't tested the orbital moments against measurements.", "The remaining notes are on the crystal's structure and ground state.", "r²SCAN puts the magnetic metals Cr, Fe and Co too low in energy beside many of their compounds, so one that has been made can seem unstable, most of all where that element is among its competing phases.", "r²SCAN can give a metal moments that are too large, or that the real one lacks, and can choose the wrong order."], "caution": "The crystal's structure or ground state is in some doubt; see the notes after the results.", "structure": {"cell": {"a": 4.206, "c": 11.44}, "sites": [["W", "2a", 0, 0, 0], ["Fe", "2b", 0, 0, 0.5], ["Fe", "8g", 0, 0.5, 0.1238], ["Al", "4e", 0, 0, 0.2513]], "relaxed_in": "r²SCAN", "starting_structure": "a calculated one from the Alexandria database"}, "values": {"anisotropy_constant_MJ_per_m3": 0.74, "anisotropy_energy_meV_per_magnetic_atom": 0.094, "easy_axis": "[0 1 0.17]", "hard_axis": "[0 1 −0.81]", "direction_is_clear_of_the_k_point_error": true, "orbital_moments_μB": {"spins along [0 1 0.17]": {"Fe1": 0.06, "Fe2": 0.071, "Al": -0.003}, "spins along a": {"Fe1": 0.049, "Fe2": 0.075, "Al": -0.001}}}, "ground_state": {"method": "r²SCAN", "program": "dft", "energy_above_hull_meV_per_atom": 148, "magnetic_order": "antiferromagnetic", "kind_of_order_is_decided_in_this_method": false}, "notes_on_the_results": {"notes": ["In the calculated order, spins are opposed in 1/4 of the Fe1–Fe2 pairs at 2.54 Å and in half of the Fe2–Fe2 pairs at 2.83 Å. An element's sites are numbered as they come in the structure. The real crystal's pattern can be another.", "Spin–orbit coupling is added to the collinear state by second variation. In r²SCAN the spin moments within atomic spheres are Fe1 ±2.86; Fe2 ±2.42 and ±2.23; Al ±0.04 μB.", "The easiest direction is [0 1 0.17]. Spins along a cost 0.094 meV per magnetic atom more, and along [0 1 −0.81], the hardest, 0.174. The barrier between the first two is K = 0.74 MJ/m³, to within about 0.12 from the k-points and how they are summed. The order has less symmetry than the crystal, and this is for the domain whose spins are reversed by the shortest step along b and kept by that along a.", "In meV per magnetic atom, the energy along a less that along [0 1 0.17] is made of +0.101 from spin–orbit coupling in second variation with smearing, +0.030 from removing the smearing and −0.037 from the dipolar fields between the atoms (without a sample's shape). Half the change in each element's spin–orbit energy is W +0.127, Fe −0.033, Al +0.000. That splits what two elements cause together equally between them, and would add up to the first part if second order were exact.", "Orbital moments are means over a site's atoms, projected on orthogonalised (Löwdin) atomic orbitals, in second variation, and positive where parallel to the atom's spin.", "The dipolar part is summed over the spin density of the run without spin–orbit coupling. It leaves out each atom's field on itself, taking an atom to be all the points that lie nearest to it.", "In its projected form, r²SCAN sees the spin density only along the direction that is being tested, so a tilt of the spins away from that direction has no exchange field. Symmetry lets the spins cant when they lie along some of these directions. The projected form leaves out the energy of that canting, which can exceed the whole anisotropy, and reverse its sign.", "The finest k-mesh has 6,075 points. The directions' energies are summed on it by tetrahedra, which have no smearing but converge more slowly with the k-mesh. The density, the spin and orbital moments and the elements' shares have a Gaussian smearing of 0.1 eV. The PAW data and the cutoff, of 561 eV, are the defaults of the DFT code.", "The remaining notes are on the crystal's structure and ground state.", "The magnetic order is undecided, since the lowest states are too close to rank with confidence.", "In its magnetic order, a distortion strains the crystal by up to 0.9% and shifts atoms by up to 0.03 Å, which is averaged out in the structure that is given."]}, "run_times": {"this_property": ["r²SCAN single point (16 atoms, 225 k-points, spin-polarised): 1.9 min on 8 vCPUs (Intel Xeon).", "NumPy and SciPy, dipolar sum over the spin density: 16 s on 8 vCPUs (Intel Xeon).", "r²SCAN single point with force-theorem magnetic anisotropy, continued from the converged state, 2 runs (16 atoms, 225 k-points, spin-polarised): 16 min (1,800-point k-mesh for the non-self-consistent bands) and 43 min (6,075-point k-mesh for the non-self-consistent bands) on 8 vCPUs (Intel Xeon).", "Together these used 8.1 vCPU-hours."]}}